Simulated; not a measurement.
{"what": "The least recoil energy that knocks Cu off a surface, as in sputtering and in the ion step of plasma atomic layer etching", "surface": "bare Cu(110), then modified (added Cl: 8 in the cell, or 11.2 per nm²)", "kick": "It's given to the Cu atom, along the outward normal.", "series": "Other records change the material, its ending, the modifier, its coverage, the kicked atoms or the angle.", "method": "Born–Oppenheimer molecular dynamics in plane-wave PAW DFT, with r²SCAN in VASP, a cutoff of 400 eV and no dipole correction. It has a shifted 2×2 mesh, Gaussian smearing of 0.2 eV, whose free energy it follows, and the PAW files Cl and Cu.", "search": "The kicked atoms are given one common velocity, and the rest start still, at 0 K. Velocity Verlet moves them on VASP's forces, with no thermostat and a time step that keeps each move under about 0.1 Å. As bonds stretch, the electrons are solved again from spin-polarised starts, and a lower state is taken. A trial near the threshold then goes back to about where that state became the lower. The energy that it still gains is added to the outward motion of the kicked atoms and their ligands. A trial ends once the leading atom has turned back, or has come clear, with whatever it carries, by 2.5 Å more than the covalent radii's sum and at least 4 Å, or by 0.8 Å less once it's over the whole slab and pulled by under 0.2 eV/Å. One that does neither in 1.6 ps or 700 steps, or that nears the slab's next image, counts as not leaving. One that is clear counts as leaving if it has energy to spare. That is its kinetic energy along the normal, less the binding that remains and the numerical drift of the total energy, of which a hot molecule, or one with atoms that weren't kicked, is charged only its rise's share. The binding comes from the slab and the fragment calculated apart, each neutral and as it stands. Kicks are tried until one that takes it off and one that doesn't lie within 6%. That assumes that a stronger kick never does less, which can fail where the atom runs into others or can take them with it. Where that seemed likely, a weaker kick was tried too.", "limits": "This is one site and one direction, and counts only the first flight. What leaves is taken to be neutral, and the electrons stay in their lowest state that was found. Their total spin is free to change, which a real flight may be too quick for, and would then cost more. There are no vibrations, which would spread the threshold, and no spin–orbit coupling, which would lower it for a heavy open-shell atom. It isn't the ion energy at which sputtering begins, since an ion passes on only part of its energy, and that has to be turned outwards.", "check_against_measurements": "Three thresholds in r²SCAN were checked against electron-beam damage. A threshold's largest part is the energy to free an atom, which was checked by 24 elements' cohesive energies, without zero-point or spin–orbit terms. In r²SCAN those are a mean of 0.36 eV (6%) off, and the differences between elements 0.51 eV (25%), of which 94% have the right sign. The three thresholds meet the marks that were set beforehand, but those differences miss theirs, of 20%, so a comparison between elemental solids is rough. Cu's own cohesive energy is 3.86 eV, 10.7% over the measured one (Kittel, 2005). Its bonds to other elements weren't checked.", "slab": "Cu₆₄Cl₈, over 72 Å². The slab was cut from the bulk crystal, with 8 atomic layers. The lowest 3 are held at the bulk's places. The modified layer is the lowest, in r²SCAN+rVV10 in our DFT code, of those that learned potentials proposed after 13,723 trial structures. A plasma leaves a layer that is less ordered, and often thicker. Its lattice is r²SCAN+rVV10's, from our DFT code. Its free atoms were relaxed in r²SCAN in VASP, to a largest force of 0.03 eV/Å.", "threshold_in_r²SCAN": {"eV": 4.73, "between_eV": [4.591, 4.862], "found": "as the middle of those two kicks, to within 2.9%", "the_Cu_leaves_just_above_it_as": "CuCl"}, "the_kicked_atoms": {"about": "In r²SCAN, before the kick. Bonds are judged by distance, up to 1.25 times the covalent radii's sum, but none is counted between a compound's cations, and only one for an H on a non-metal. Bader's charges scatter by about 0.1 e between like atoms.", "kicked_mass_Da": 63.5, "depth_of_the_Cu_under_the_highest_atom_Å": 0.84, "bonds_to_the_rest_Å": {"Cu–Cu": [2.48, 2.75, 2.78], "Cu–Cl": [2.17, 2.17, 2.33]}, "Bader_charges_e": {"the_kicked_Cu": 0.59, "mean_of_the_atoms_that_hold_it": {"Cl": -0.53, "Cu": 0.35}}}, "frozen_removal_energy": {"about": "The energy to take the kicked atoms far away with every atom frozen, theirs and the slab's, as single points on the r²SCAN structure. The slab and the free atoms are each neutral, and each the lowest that a few starting spins led to. The other methods start from r²SCAN's electronic states, and only rVV10 has long-range dispersion. Nothing relaxes, so it's more than a desorption energy.", "eV": {"r²SCAN": 5.15, "r²SCAN+rVV10": 5.36, "PBEsol": 5.24, "RPBE": 3.89}, "the_methods": "agree that it costs energy", "spread_eV": 1.47, "spread_%_of_r²SCAN's": 28.5, "moments_in_r²SCAN_μB": {"free Cu": 1, "the slab that is left": 0.01}}, "trials_in_r²SCAN": [{"kick_eV": 3.988, "outcome": "the Cu turned back", "after_fs": 360, "steps_calculated": 89, "highest_rise_Å": 2.96, "drift_of_the_total_energy_%_of_the_kick": 1.3}, {"kick_eV": 4.591, "outcome": "the Cu turned back", "after_fs": 424, "steps_calculated": 105, "highest_rise_Å": 3.98, "drift_of_the_total_energy_%_of_the_kick": 1.0}, {"kick_eV": 4.862, "outcome": "CuCl leaves", "after_fs": 343, "steps_calculated": 88, "highest_rise_Å": 4.96, "kinetic_energy_along_the_normal_eV": 0.21, "binding_that_remains_eV": 0.02, "spare_eV": 0.12, "drift_of_the_total_energy_%_of_the_kick": 2.3}, {"kick_eV": 5.148, "outcome": "CuCl leaves", "after_fs": 300, "steps_calculated": 80, "highest_rise_Å": 5.19, "kinetic_energy_along_the_normal_eV": 0.44, "binding_that_remains_eV": -0.04, "spare_eV": 0.42, "drift_of_the_total_energy_%_of_the_kick": 1.5}, {"kick_eV": 6.646, "outcome": "CuCl leaves", "after_fs": 212, "steps_calculated": 71, "highest_rise_Å": 5.4, "kinetic_energy_along_the_normal_eV": 1.33, "binding_that_remains_eV": -0.06, "spare_eV": 1.3, "drift_of_the_total_energy_%_of_the_kick": 1.7}, {"kick_eV": 7.51, "outcome": "CuCl leaves", "after_fs": 184, "steps_calculated": 70, "highest_rise_Å": 5.03, "kinetic_energy_along_the_normal_eV": 1.46, "binding_that_remains_eV": -0.02, "spare_eV": 1.35, "gained_by_changes_of_spin_state_eV": 0.03, "drift_of_the_total_energy_%_of_the_kick": 2.2}], "the_slowest_flight_that_left": {"about": "In r²SCAN, after the kick of 4.862 eV. The rise, the kinetic energy and the pull are along the normal, for the centre of mass of the kicked atoms with any ligands that hung on them, less any that have broken away. Their moment is that within the PAW spheres, which hold only part of it.", "columns": ["fs", "rise_Å", "kinetic_energy_eV", "the_cell's_potential_energy_eV", "pull_back_eV_per_Å", "moment_μB"], "rows": [[14.69, 0.56, 4.54, 0.33, 1.13, 0.0], [27.08, 1.0, 3.99, 0.76, 1.24, 0.0], [43.12, 1.54, 3.19, 1.48, 1.77, 0.0], [61.64, 2.06, 2.2, 2.34, 2.04, 0.0], [80.74, 2.5, 1.31, 2.96, 2.06, 0.0], [116.18, 3.01, 0.3, 3.23, 1.13, 0.0], [155.77, 3.52, 0.91, 3.51, 0.85, 0.0], [200.43, 4.0, 0.07, 3.7, 1.67, 0.0], [262.94, 4.5, 0.25, 3.87, 1.84, 0.0]], "hardest_pull_eV_per_Å": 2.19, "at_a_rise_of_Å": 2.67, "as_CuCl_comes_clear": {"angle_from_the_normal_deg": 29, "kinetic_energy_of_its_sideways_motion_eV": 0.06, "kinetic_energy_of_its_rotation_and_vibration_eV": 0.18, "kinetic_energy_of_the_slab_eV": 1.02, "largest_move_of_an_atom_of_the_slab_Å": 1.83}}, "least_energy_of_a_particle_that_could_give_the_kick": {"about": "By the kinematics of one elastic head-on collision, from the r²SCAN threshold. They hold only for one direct hit from behind the atom, as by an electron that has crossed a thin foil, and aren't thresholds for a plasma's ions.", "an_ion_eV": {"He": 21.2, "Ne": 6.46, "Ar": 4.99, "Kr": 4.82, "Xe": 5.38}, "an_electron_keV": 122.0}, "tests_of_the_method": {"The frozen removal energy in r²SCAN on a Γ-centred 3×5 mesh": {"eV": 5.22, "difference_eV": 0.07, "difference_%": 1.3}}, "structure": {"about": "In Å, with atoms counted from 0.", "cell": [[10.07, 0.0, 0.0], [0.0, 7.121, 0.0], [0.0, 0.0, 26.0]], "symbols": ["Cu", "Cu", "Cu", "Cu", "Cu", "Cu", "Cu", "Cu", "Cu", "Cu", "Cu", "Cu", "Cu", "Cu", "Cu", "Cu", "Cu", "Cu", "Cu", "Cu", "Cu", "Cu", "Cu", "Cu", "Cu", "Cu", "Cu", "Cu", "Cu", "Cu", "Cu", "Cu", "Cu", "Cu", "Cu", "Cu", "Cu", "Cu", "Cu", "Cu", "Cu", "Cu", "Cu", "Cu", "Cu", "Cu", "Cu", "Cu", "Cu", "Cu", "Cu", "Cu", "Cu", "Cu", "Cu", "Cu", "Cu", "Cu", "Cu", "Cu", "Cu", "Cu", "Cu", "Cu", "Cl", "Cl", "Cl", "Cl", "Cl", "Cl", "Cl", "Cl"], "positions": [[1.259, 1.78, 2.0], [1.259, 5.34, 2.0], [3.776, 1.78, 2.0], [3.776, 5.34, 2.0], [6.294, 1.78, 2.0], [6.294, 5.34, 2.0], [8.811, 1.78, 2.0], [8.811, 5.34, 2.0], [2.518, 3.56, 3.259], [2.518, 0.0, 3.259], [5.035, 3.56, 3.259], [5.035, 0.0, 3.259], [7.552, 3.56, 3.259], [7.552, 0.0, 3.259], [0.0, 3.56, 3.259], [0.0, 0.0, 3.259], [3.776, 5.34, 4.518], [3.776, 1.78, 4.518], [6.294, 5.34, 4.518], [6.294, 1.78, 4.518], [8.811, 5.34, 4.518], [8.811, 1.78, 4.518], [1.259, 5.34, 4.518], [1.259, 1.78, 4.518], [5.035, -0.002, 5.813], [5.04, 3.562, 5.809], [7.549, 0.001, 5.781], [7.551, 3.56, 5.802], [0.002, -0.002, 5.776], [-0.001, 3.562, 5.799], [2.52, -0.002, 5.81], [2.519, 3.56, 5.819], [6.284, 1.795, 7.095], [6.289, 5.327, 7.113], [8.809, 1.783, 7.077], [8.806, 5.34, 7.068], [1.264, 1.79, 7.072], [1.274, 5.331, 7.101], [3.773, 1.78, 7.08], [3.778, 5.336, 7.079], [7.576, 3.558, 8.388], [7.524, 0.013, 8.291], [-0.01, 3.565, 8.348], [0.021, 0.006, 8.267], [2.521, 3.557, 8.42], [2.529, 0.003, 8.384], [5.004, 3.554, 8.395], [5.019, 0.002, 8.385], [8.798, 5.411, 9.58], [8.843, 1.755, 9.619], [1.268, 5.373, 9.59], [1.259, 1.761, 9.615], [2.488, 7.24, 11.015], [3.741, 1.774, 9.653], [6.278, 5.338, 9.615], [6.286, 1.779, 9.601], [0.418, 1.476, 11.987], [-0.011, 3.588, 10.804], [2.51, 1.698, 13.301], [2.456, 3.332, 11.092], [5.012, -0.011, 10.948], [3.761, 5.339, 9.641], [4.892, 3.562, 11.009], [7.622, 3.558, 10.926], [3.861, 6.956, 12.944], [6.359, -1.85, 11.947], [0.745, 0.759, 14.143], [3.688, 3.514, 13.101], [-1.24, 0.021, 11.163], [1.296, -1.779, 11.866], [-1.056, 3.288, 12.789], [6.263, 1.771, 11.914]], "held_atoms": [0, 1, 2, 3, 4, 5, 6, 7, 8, 9, 10, 11, 12, 13, 14, 15, 16, 17, 18, 19, 20, 21, 22, 23], "kicked_atoms": [58], "direction_of_the_kick": [0, 0, 1], "moves_of_over_0.2_Å_by_the_end_of_the_trial_at_4.862_eV": {"Cu 48": [0.0, -0.22, 0.13], "Cu 56": [1.47, 0.42, 1.0], "Cu 57": [0.05, -0.23, 0.3], "Cu 58": [-1.05, 0.6, 4.96], "Cu 59": [0.05, 0.08, -0.29], "Cu 60": [-0.06, -0.02, 0.26], "Cl 64": [-0.56, 0.53, 0.13], "Cl 65": [0.03, 0.0, 0.27], "Cl 66": [0.09, -0.03, 2.6], "Cl 67": [-0.14, -0.03, -0.16], "Cl 68": [-0.02, -0.02, -0.28], "Cl 70": [0.86, -0.83, 0.36], "Cl 71": [0.18, -0.05, 0.22]}}, "run_times": ["r²SCAN relaxation in VASP (72 atoms): 4,225 s on 32 vCPUs (Intel Xeon).", "single point in VASP (r²SCAN), 8 runs (70 to 72 atoms): 387 to 1,396 s each on 32 vCPUs (AMD EPYC, Intel Xeon).", "single points of a free atom or molecule in VASP, in several spin states (r²SCAN), 5 runs (1 to 2 atoms): 79 to 146 s each on 16 vCPUs (AMD EPYC, Intel Xeon).", "a leg of a r²SCAN trajectory in VASP, 19 runs (72 atoms): 468 to 5,429 s each on 32 vCPUs (AMD EPYC, Intel Xeon).", "single points in VASP (r²SCAN, r²SCAN+rVV10, PBEsol, RPBE), 2 runs (71 to 72 atoms): 399 to 412 s each on 32 vCPUs (AMD EPYC).", "single points of a free atom or molecule in VASP, in several spin states (r²SCAN, r²SCAN+rVV10, PBEsol, RPBE) (1 atoms): 105 s on 16 vCPUs (AMD EPYC).", "r²SCAN single point in VASP, with Bader's charges by critic2 (72 atoms): 695 s on 32 vCPUs (Intel Xeon)."]}